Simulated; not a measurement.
{"formula": "CdInBr3", "space_group": "Pnma", "property": "infrared spectrum", "method": {"name": "r²SCAN+rVV10, from the harmonic vibrations at Γ and the Born charges, with the response to a field in r²SCAN", "program": "dft", "known_error": "In our tests of r²SCAN on 200 measured infrared and Raman lines of 41 crystals, half of the frequencies were within 1.6% and nine in ten within 7%, soft ones worst, but no intensity was compared with a measurement."}, "notes": ["By symmetry, the optical modes are 10Ag + 5B1g + 10B2g + 5B3g, seen in Raman spectra alone; 9B1u + 4B2u + 9B3u, seen in infrared spectra alone; and 5Au, seen in neither.", "Only a few kinds of bond are examined in naming a mode's motion, so it may also stretch others.", "The lines are at their harmonic, transverse frequencies. Stability away from Γ wasn't calculated. Intensities are areas, averaged over directions and for a mole of the formula as it's written. A relative one has the largest as 100, and is null where symmetry forbids the line. Brackets give the direction of the field that is absorbed. Only the main shares of the kinetic energy are given.", "The remaining notes are on the crystal's structure and ground state.", "The gap of a halide in r²SCAN+rVV10 is typically 25 to 35% too narrow, by our tests."], "caution": "Some of these results are doubtful; see the notes after them.", "values": {"infrared_active_lines": 22, "strongest_line_cm-1": 119, "its_intensity_km_per_mol": 104, "total_intensity_km_per_mol": 607, "highest_polar_longitudinal_frequency_cm-1": 173, "lines": [{"frequency_cm-1": 24, "symmetry": "Ag", "relative_intensity": null, "raman_active": true, "kinetic_energy": "In 81%"}, {"frequency_cm-1": 25, "symmetry": "Au", "relative_intensity": null, "raman_active": false, "kinetic_energy": "Br 44%, Cd 37%, In 19%"}, {"frequency_cm-1": 27, "symmetry": "B1u (∥ c)", "relative_intensity": 0, "raman_active": false, "kinetic_energy": "Br 52%, Cd 37%"}, {"frequency_cm-1": 27, "symmetry": "B1g", "relative_intensity": null, "raman_active": true, "kinetic_energy": "In 88%"}, {"frequency_cm-1": 34, "symmetry": "B3g", "relative_intensity": null, "raman_active": true, "kinetic_energy": "In 98%"}, {"frequency_cm-1": 34, "symmetry": "B3u (∥ a)", "relative_intensity": 43, "raman_active": false, "kinetic_energy": "In 81%, Br 18%"}, {"frequency_cm-1": 34, "symmetry": "B2u (∥ b)", "relative_intensity": 17, "raman_active": false, "kinetic_energy": "In 68%, Br 17%, Cd 16%"}, {"frequency_cm-1": 36, "symmetry": "Au", "relative_intensity": null, "raman_active": false, "kinetic_energy": "In 79%"}, {"frequency_cm-1": 36, "symmetry": "Ag", "relative_intensity": null, "raman_active": true, "kinetic_energy": "In 45%, Cd 32%, Br 23%"}, {"frequency_cm-1": 38, "symmetry": "B2g", "relative_intensity": null, "raman_active": true, "kinetic_energy": "Br 53%, Cd 43%"}, {"frequency_cm-1": 43, "symmetry": "B3u (∥ a)", "relative_intensity": 2, "raman_active": false, "kinetic_energy": "Br 58%, In 25%, Cd 17%"}, {"frequency_cm-1": 44, "symmetry": "Ag", "relative_intensity": null, "raman_active": true, "kinetic_energy": "Br 59%, In 32%"}, {"frequency_cm-1": 45, "symmetry": "B3u (∥ a)", "relative_intensity": 17, "raman_active": false, "kinetic_energy": "Br 36%, In 32%, Cd 32%"}, {"frequency_cm-1": 46, "symmetry": "B1u (∥ c)", "relative_intensity": 58, "raman_active": false, "kinetic_energy": "In 71%, Br 23%"}, {"frequency_cm-1": 46, "symmetry": "B2g", "relative_intensity": null, "raman_active": true, "kinetic_energy": "In 71%, Br 25%"}, {"frequency_cm-1": 48, "symmetry": "B1g", "relative_intensity": null, "raman_active": true, "kinetic_energy": "Cd 59%, Br 40%"}, {"frequency_cm-1": 49, "symmetry": "B3g", "relative_intensity": null, "raman_active": true, "kinetic_energy": "Cd 64%, Br 36%"}, {"frequency_cm-1": 51, "symmetry": "B1u (∥ c)", "relative_intensity": 26, "raman_active": false, "kinetic_energy": "Br 60%, In 35%"}, {"frequency_cm-1": 60, "symmetry": "B1g", "relative_intensity": null, "raman_active": true, "kinetic_energy": "Br 82%"}, {"frequency_cm-1": 61, "symmetry": "B2u (∥ b)", "relative_intensity": 74, "raman_active": false, "kinetic_energy": "Br 80%"}, {"frequency_cm-1": 62, "symmetry": "B3u (∥ a)", "relative_intensity": 80, "raman_active": false, "kinetic_energy": "Br 69%, In 23%"}, {"frequency_cm-1": 62, "symmetry": "B2g", "relative_intensity": null, "raman_active": true, "kinetic_energy": "In 65%, Br 20%"}, {"frequency_cm-1": 62, "symmetry": "Ag", "relative_intensity": null, "raman_active": true, "kinetic_energy": "Br 67%, Cd 21%"}, {"frequency_cm-1": 68, "symmetry": "Au", "relative_intensity": null, "raman_active": false, "kinetic_energy": "Br 96%"}, {"frequency_cm-1": 69, "symmetry": "B3g", "relative_intensity": null, "raman_active": true, "kinetic_energy": "Br 97%"}, {"frequency_cm-1": 71, "symmetry": "Ag", "relative_intensity": null, "raman_active": true, "kinetic_energy": "Br 84%"}, {"frequency_cm-1": 73, "symmetry": "B2g", "relative_intensity": null, "raman_active": true, "kinetic_energy": "Br 79%, Cd 15%"}, {"frequency_cm-1": 79, "symmetry": "B3u (∥ a)", "relative_intensity": 6, "raman_active": false, "kinetic_energy": "Br 79%"}, {"frequency_cm-1": 79, "symmetry": "Ag", "relative_intensity": null, "raman_active": true, "kinetic_energy": "Br 55%, In 24%, Cd 22%"}, {"frequency_cm-1": 79, "symmetry": "B1u (∥ c)", "relative_intensity": 3, "raman_active": false, "kinetic_energy": "Br 48%, In 47%"}, {"frequency_cm-1": 80, "symmetry": "B2u (∥ b)", "relative_intensity": 0, "raman_active": false, "kinetic_energy": "Br 97%", "motion": "stretches Cd–Br"}, {"frequency_cm-1": 80, "symmetry": "Au", "relative_intensity": null, "raman_active": false, "kinetic_energy": "Br 96%", "motion": "stretches Cd–Br"}, {"frequency_cm-1": 81, "symmetry": "B2g", "relative_intensity": null, "raman_active": true, "kinetic_energy": "In 39%, Br 39%, Cd 23%"}, {"frequency_cm-1": 84, "symmetry": "B3g", "relative_intensity": null, "raman_active": true, "kinetic_energy": "Br 100%", "motion": "stretches Cd–Br"}, {"frequency_cm-1": 86, "symmetry": "B1g", "relative_intensity": null, "raman_active": true, "kinetic_energy": "Br 100%", "motion": "stretches Cd–Br"}, {"frequency_cm-1": 86, "symmetry": "B1u (∥ c)", "relative_intensity": 0, "raman_active": false, "kinetic_energy": "Br 79%, Cd 18%"}, {"frequency_cm-1": 90, "symmetry": "B2g", "relative_intensity": null, "raman_active": true, "kinetic_energy": "Br 88%"}, {"frequency_cm-1": 100, "symmetry": "B3u (∥ a)", "relative_intensity": 1, "raman_active": false, "kinetic_energy": "Br 93%", "motion": "stretches Cd–Br"}, {"frequency_cm-1": 106, "symmetry": "Ag", "relative_intensity": null, "raman_active": true, "kinetic_energy": "Br 88%"}, {"frequency_cm-1": 115, "symmetry": "B1u (∥ c)", "relative_intensity": 3, "raman_active": false, "kinetic_energy": "Br 93%"}, {"frequency_cm-1": 119, "symmetry": "Au", "relative_intensity": null, "raman_active": false, "kinetic_energy": "Br 54%, Cd 46%", "motion": "stretches Cd–Br"}, {"frequency_cm-1": 119, "symmetry": "B2u (∥ b)", "relative_intensity": 100, "raman_active": false, "kinetic_energy": "Br 54%, Cd 46%", "motion": "stretches Cd–Br"}, {"frequency_cm-1": 120, "symmetry": "B2g", "relative_intensity": null, "raman_active": true, "kinetic_energy": "Br 87%"}, {"frequency_cm-1": 131, "symmetry": "B1g", "relative_intensity": null, "raman_active": true, "kinetic_energy": "Br 66%, Cd 34%", "motion": "stretches Cd–Br"}, {"frequency_cm-1": 131, "symmetry": "B3g", "relative_intensity": null, "raman_active": true, "kinetic_energy": "Br 66%, Cd 34%", "motion": "stretches Cd–Br"}, {"frequency_cm-1": 131, "symmetry": "B3u (∥ a)", "relative_intensity": 55, "raman_active": false, "kinetic_energy": "Br 53%, Cd 46%", "motion": "stretches Cd–Br"}, {"frequency_cm-1": 139, "symmetry": "B1u (∥ c)", "relative_intensity": 33, "raman_active": false, "kinetic_energy": "Cd 53%, Br 45%", "motion": "stretches Cd–Br"}, {"frequency_cm-1": 141, "symmetry": "B2g", "relative_intensity": null, "raman_active": true, "kinetic_energy": "Br 85%", "motion": "stretches Cd–Br"}, {"frequency_cm-1": 141, "symmetry": "B1u (∥ c)", "relative_intensity": 9, "raman_active": false, "kinetic_energy": "Br 86%", "motion": "stretches Cd–Br"}, {"frequency_cm-1": 141, "symmetry": "Ag", "relative_intensity": null, "raman_active": true, "kinetic_energy": "Br 78%, Cd 21%", "motion": "stretches Cd–Br"}, {"frequency_cm-1": 146, "symmetry": "B3u (∥ a)", "relative_intensity": 6, "raman_active": false, "kinetic_energy": "Br 96%", "motion": "stretches Cd–Br"}, {"frequency_cm-1": 148, "symmetry": "B2g", "relative_intensity": null, "raman_active": true, "kinetic_energy": "Br 67%, Cd 32%", "motion": "stretches Cd–Br"}, {"frequency_cm-1": 150, "symmetry": "Ag", "relative_intensity": null, "raman_active": true, "kinetic_energy": "Br 68%, Cd 30%", "motion": "stretches Cd–Br"}, {"frequency_cm-1": 151, "symmetry": "B1u (∥ c)", "relative_intensity": 47, "raman_active": false, "kinetic_energy": "Br 62%, Cd 37%", "motion": "stretches Cd–Br"}, {"frequency_cm-1": 161, "symmetry": "Ag", "relative_intensity": null, "raman_active": true, "kinetic_energy": "Br 64%, Cd 36%", "motion": "stretches Cd–Br"}, {"frequency_cm-1": 169, "symmetry": "B2g", "relative_intensity": null, "raman_active": true, "kinetic_energy": "Br 57%, Cd 42%", "motion": "stretches Cd–Br"}, {"frequency_cm-1": 171, "symmetry": "B3u (∥ a)", "relative_intensity": 0, "raman_active": false, "kinetic_energy": "Cd 52%, Br 47%", "motion": "stretches Cd–Br"}]}, "structure": {"cell": {"a": 9.42, "b": 4.086, "c": 15.302}, "sites": [["Cd", "4c", 0.167, 0.25, 0.0558], ["In", "4c", 0.4547, 0.25, 0.8236], ["Br", "4c", 0.0237, 0.25, 0.8941], ["Br", "4c", 0.1639, 0.25, 0.4932], ["Br", "4c", 0.2893, 0.25, 0.2148]], "relaxed_in": "r²SCAN+rVV10", "starting_structure": "a calculated one from the Materials Project"}, "ground_state": {"method": "r²SCAN+rVV10", "program": "dft", "energy_above_hull_meV_per_atom": 0, "magnetic_order": "none"}, "notes_on_the_results": {"notes": ["The second strongest line, at 62 cm⁻¹, is 80% as strong as the strongest, so a small error could make them change places.", "The Born charges, as means over directions and each element's atoms, are 2.59 for Cd, 2.26 for In and −1.62 for Br. A line's dipole needn't follow from the mean Born charges, since their principal values run from −2.30 to −1.25 for Br."]}, "run_times": {"this_property": ["r²SCAN+rVV10 finite-difference Γ-point phonons with their ground state (20 atoms, 36 k-points): 2.2 min on 16 vCPUs (AMD EPYC).", "r²SCAN DFPT permittivity and Born charges with their ground state (20 atoms, 36 k-points, further k-points of its own for the field's response): 38 s on 16 vCPUs (AMD EPYC).", "Together these used 45 vCPU-minutes."]}}